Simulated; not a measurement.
{"formula": "Bi2(SeO3)3", "space_group": "P2_1/c", "property": "point defect", "of": {"defect": "interstitial H"}, "method": {"name": "r²SCAN supercell at one k-point, searched from several starting structures in PBEsol, corrected for its size, and set against HSE06's band edges", "program": "VASP 6.6.1, with our DFT code for the band edges and the permittivity, and pydefect 0.10.1 for the correction", "known_error": "This sort of defect wasn't checked systematically, but donors' levels deeper than 0.1 eV were 0.4 eV from measured ones on average, and anion vacancies' 0.6 eV; formation energies were 0.5 eV off for Schottky and Frenkel pairs, nearly all in halides, and a like calculation of neutral oxygen vacancies was 0.8 eV off."}, "notes": ["Charges from +1 to −1 were calculated, in a supercell of 112 atoms whose images lie 9.5 Å apart. There, at one mean-value k-point, away from Γ, VASP relaxed ten defect structures with PBEsol, and then, with r²SCAN, the best at each charge that the defect held. A relaxation stops, often at its first step in the second functional, once it is predicted to gain under 4 meV more in the first or 8 meV in the second, and that gain is counted. One that runs out of steps may have up to 50 meV left. The size correction (after Kumagai and Oba) uses a static permittivity of 15 to 26 by axis.", "Only its likeliest places were calculated, so a lower one may have been missed. Only the nearest neighbours are listed, so longer bonds may be left out. In such a compound of Bi, HSE06's gap may be too wide as well as too narrow, and the levels' depths err with it. The edges' error also passes into the formation energies of charged states, and of those with a shallow or localised carrier.", "The remaining notes are on the crystal's structure and ground state.", "With spin–orbit coupling a gap in r²SCAN is usually too narrow, so it needn't be nearer the real one than the gap without."], "caution": "The crystal's structure or ground state is in some doubt; see the notes after the results.", "values": {"host_band_gap_eV": 4.78, "stable_charges": [1, -1], "transition_levels": [{"charges": "+1/-1", "above_valence_band_eV": 2.97, "below_conduction_band_eV": 1.8}], "formation_energy_with_fermi_level_at_valence_band_top_eV": {"+1": -1.62, "0": 1.76, "-1": 4.33}, "formation_energy_with_fermi_level_in_mid_gap_eV": 0.77, "growth_for_these_energies": {"favours_the_defect": "most", "chemical_potentials_from_elements_at_0_K_eV": {"H": -0.93}, "in_equilibrium_with": ["elemental Se", "solid Bi₂O₂(SeO₃) from the Materials Project", "solid H₂O from the Materials Project"]}, "capture_of_a_carrier": {"charge_before": -1, "captures": "hole", "zero_phonon_line_eV": 2.57, "relaxation_energy_eV": 1.13, "mean_phonon_energy_meV": 90, "huang_rhys_factor": null, "classical_barrier_to_nonradiative_capture_eV": 0.46, "emission_peak_if_radiative_eV": 1.44, "emission_width_at_300_K_eV": 0.77}}, "structure": {"cell": {"a": 13.543, "b": 4.735, "c": 15.402, "beta": 117.67}, "sites": [["Bi", "4e", 0.1534, 0.1377, 0.3439], ["Bi", "4e", 0.3313, 0.1332, 0.6887], ["Se", "4e", 0.0682, 0.7165, 0.1234], ["Se", "4e", 0.3293, 0.6224, 0.5185], ["Se", "4e", 0.4286, 0.5934, 0.8673], ["O", "4e", 0.0452, 0.6505, 0.7181], ["O", "4e", 0.057, 0.0506, 0.4326], ["O", "4e", 0.1567, 0.0551, 0.6827], ["O", "4e", 0.2131, 0.7039, 0.4109], ["O", "4e", 0.288, 0.6789, 0.6061], ["O", "4e", 0.2976, 0.0359, 0.293], ["O", "4e", 0.3179, 0.2377, 0.0102], ["O", "4e", 0.4127, 0.5573, 0.3395], ["O", "4e", 0.4892, 0.0337, 0.3003]], "relaxed_in": "r²SCAN", "starting_structure": "a measured one from the Crystallography Open Database"}, "ground_state": {"method": "r²SCAN", "program": "our DFT code", "energy_above_hull_meV_per_atom": 0, "magnetic_order": "none"}, "notes_on_the_results": {"notes": ["Aligned by the mean electrostatic potential, HSE06's valence-band top lies 0.52 eV below r²SCAN's, and its conduction-band bottom 0.30 eV above r²SCAN's, whose gap is 3.96 eV with the supercell's settings. These values leave out spin–orbit coupling, which narrows the ground state's gap by 0.72 eV. Unless it is said below, a deep level stays put while those edges move, so its depth changes by that edge's shift.", "The level (+1/−1) takes more than one electron at once (negative U), and there the charge 0 lies 0.40 eV higher.", "At a charge of +1, it has 1 O at 1.03 Å. At a charge of −1, it has 1 O at 1.01 Å, and one O atom has moved 1.1 Å away from it.", "From H₂ gas at 1000 K and 1 bar, whatever else that would form, H⁺ costs −1.83 eV with the Fermi level at the valence-band top.", "At a charge of −1 the defect can capture a hole from the valence-band top, which frees 2.57 eV. The atoms then move, by 6.1 amu^½ Å in mass-weighted distance, and give 1.13 eV to phonons, so the emission peaks at 1.44 eV. Of that relaxation, 0.28 eV is the correction for the cell's size, mostly for the ions' polarisation beyond it. The motion and its forces are only those within the cell. By the forces that set off that motion, the phonons' mean energy is 90 meV, and so the Huang–Rhys factor is 13. That makes the band 0.75 eV wide at half its height in the cold, and 0.77 eV at 300 K. The two states' parabolas cross 0.46 eV up, which is the classical barrier to capture without light. Any error in HSE06's gap passes into these energies. This capture is at the level (0/−1), 2.57 eV above the valence-band top and 2.21 eV below the conduction-band bottom. That isn't among the levels above, since the state at a charge of 0 misses being stable by 0.40 eV where it comes nearest. In that state, with one unpaired electron and 52% of the atoms' spin on one Se, it has 1 O at 0.97 Å, and one O atom has moved 0.9 Å towards it. Stiff modes rule the phonons' mean energy, and far softer ones the atoms' motion, so that Huang–Rhys factor can't be trusted. The hole is taken from its band's edge, though by this method it first traps itself in this crystal, by 0.66 eV, which would lower the zero-phonon line by as much. In our tests in GaN, this method's emission peaks were 0.15 to 0.9 eV too low.", "H is bonded at −1 as it is at +1, so it isn't a hydride there, and the two electrons are on the host.", "H₂ and O₂ are taken as no richer than at 1000 K and 1 bar, and all else is at 0 K. Steam and hydrogen's other gaseous compounds are counted only as solids at 0 K, so in a crystal that hydrogen reduces easily the true formation energy is higher. With the Fermi level less than 1.62 eV above the valence-band top, or less than 0.45 eV below the conduction-band bottom, its energy is below zero, so it would form until it had pushed the Fermi level back.", "The remaining notes are on the crystal's structure and ground state.", "The ground state's band edges weren't searched for again with spin–orbit coupling, so its gap with that may be too wide.", "Without spin–orbit coupling, a wide gap in r²SCAN of an oxide of Bi is typically within about 10% of the measured edge of absorption."]}, "run_times": {"this_property": ["Our DFT code, HSE06 single point with band energies (56 atoms, 8 k-points, bands at 5 k-points): 7.0 min on 32 vCPUs (AMD EPYC).", "Our DFT code, r²SCAN single point with band energies (56 atoms, 30 k-points, bands at 4 k-points): 17 s on 16 vCPUs (AMD EPYC).", "Our DFT code, r²SCAN DFPT Γ-point phonons, permittivity and Born charges with their ground state (56 atoms, 15 k-points, further k-points of its own for the field's response): 7.0 min on 16 vCPUs (AMD EPYC).", "pydefect, finite-size charge corrections, 11 runs: 2 to 4 s each on 4 vCPUs (AMD EPYC), summing to 32 s.", "Its runs, timed or not, include those on the perfect crystal, and any on an element, but not those behind its hull of competing phases."]}}